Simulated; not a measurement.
{"formula": "LaTe3", "space_group": "Cmcm", "property": "Seebeck coefficient against doping and temperature", "of": {"carriers": "electrons"}, "method": {"name": "Boltzmann equation at a constant relaxation time, on r²SCAN's bands with spin–orbit coupling and without rVV10", "program": "The DFT code and BoltzTraP2 26.3.1", "known_error": "In our tests on six undoped semimetals at 300 K, it had the wrong sign in four, and missed the measured coefficients by 9 to 177 μV/K. In later tests with the DFT code on ScAs and WSi₂, whose bands overlap by over 1 eV, it had the right signs, and missed their small coefficients by up to 7 μV/K. Our only test on a doped crystal whose bands overlap by over 0.1 eV in r²SCAN was Cu₃SbSe₄, which is really a semiconductor, and there it missed measured coefficients by up to 340 μV/K. Our checks add no k-points between the lines that a note describes, so a value can occasionally be off by several times what they show, above all where many bands cross near an edge, as in a supercell."}, "notes": ["Each mass is that of one parabolic band with as many electrons and the same conductivity or Seebeck coefficient. Those are of the electrons alone, and count the undoped crystal's own among them. The Seebeck mass is null where no such band was found.", "While one sign of carrier conducts, the coefficient depends on how the relaxation time changes with energy, and not on its length. The second set of values has scattering in proportion to the density of states, which in doped crystals missed measurements by more, nearly always falling short, and sometimes had the wrong sign. Among undoped semimetals it had the measured sign in CoSi, NbP, NbAs, TaAs and ScAs, but on r²SCAN's bands not in Fe₂VAl.", "Doping only moves the Fermi level in the static crystal's bands, which is crude at 10²¹ per cm³. Phonon drag and polarons are left out, and whether the crystal can be so doped or so heated isn't calculated."], "caution": "Some of these results are doubtful; see the notes after them.", "structure": {"cell": {"a": 4.432, "b": 26.629, "c": 4.384}, "sites": [["La", "4c", 0, 0.1693, 0.25], ["Te", "4c", 0, 0.2956, 0.25], ["Te", "4c", 0, 0.5709, 0.25], ["Te", "4c", 0, 0.9295, 0.25]], "relaxed_in": "r²SCAN+rVV10", "starting_structure": "a calculated one from the Materials Project"}, "values": {"net_doping_per_cm3": [1e+18, 1e+19, 1e+20, 1e+21], "seebeck_coefficient_microvolt_per_K": {"300 K": [-2, -2, -2, -1], "600 K": [-4, -4, -4, -2], "900 K": [-6, -6, -5, -4]}, "seebeck_coefficient_with_scattering_by_density_of_states_microvolt_per_K": {"300 K": [-4, -4, -4, -2], "600 K": [-12, -12, -11, -5], "900 K": [-20, -20, -19, -9]}, "seebeck_coefficient_by_axis_microvolt_per_K": {"a": {"300 K": [-2, -2, -2, -1], "600 K": [-4, -4, -4, -2], "900 K": [-6, -6, -5, -4]}, "b": {"300 K": [10, 10, 10, 15], "600 K": [49, 48, 44, 31], "900 K": [90, 90, 86, 60]}, "c": {"300 K": [-2, -2, -2, -1], "600 K": [-4, -4, -4, -2], "900 K": [-6, -6, -6, -4]}}, "conductivity_over_relaxation_time_1e18_per_ohm_m_s": {"300 K": [650, 650, 650, 670], "600 K": [650, 650, 650, 670], "900 K": [650, 650, 650, 670]}, "conductivity_over_relaxation_time_by_axis_1e18_per_ohm_m_s": {"a": {"300 K": [990, 990, 990, 1000], "600 K": [990, 990, 990, 1000], "900 K": [990, 990, 990, 1000]}, "b": {"300 K": [3.3, 3.2, 3.2, 2.5], "600 K": [3.5, 3.5, 3.3, 2.5], "900 K": [4.0, 4.0, 3.8, 2.6]}, "c": {"300 K": [950, 950, 950, 980], "600 K": [950, 950, 950, 980], "900 K": [950, 950, 950, 980]}}, "undoped_seebeck_coefficient_microvolt_per_K": {"300 K": -2, "600 K": -4, "900 K": -6}, "undoped_seebeck_coefficient_with_scattering_by_density_of_states_microvolt_per_K": {"300 K": -4, "600 K": -12, "900 K": -20}, "undoped_seebeck_coefficient_by_axis_microvolt_per_K": {"a": {"300 K": -2, "600 K": -4, "900 K": -6}, "b": {"300 K": 10, "600 K": 49, "900 K": 90}, "c": {"300 K": -2, "600 K": -4, "900 K": -6}}, "undoped_conductivity_over_relaxation_time_1e18_per_ohm_m_s": {"300 K": 650, "600 K": 650, "900 K": 650}, "undoped_conductivity_over_relaxation_time_by_axis_1e18_per_ohm_m_s": {"a": {"300 K": 990, "600 K": 990, "900 K": 990}, "b": {"300 K": 3.3, "600 K": 3.5, "900 K": 4.0}, "c": {"300 K": 950, "600 K": 950, "900 K": 950}}, "undoped_carriers_of_each_sign_per_cm3": {"300 K": 4.1e+21, "600 K": 4.1e+21, "900 K": 4.1e+21}, "fermi_level_above_the_conduction_band_bottom_eV": {"300 K": [1.04, 1.04, 1.05, 1.2], "600 K": [1.04, 1.04, 1.06, 1.2], "900 K": [1.05, 1.05, 1.06, 1.21]}, "conductivity_mass_in_electron_masses": {"300 K": [0.3, 0.3, 0.3, 0.32], "600 K": [0.3, 0.3, 0.3, 0.32], "900 K": [0.3, 0.3, 0.3, 0.32]}, "seebeck_mass_in_electron_masses": {"300 K": [null, null, null, null], "600 K": [0.37, 0.37, 0.36, 0.28], "900 K": [0.38, 0.38, 0.37, 0.29]}, "highest_power_factor_over_relaxation_time_1e10_W_per_m_K2_s": {"300 K": null, "600 K": 0.9, "900 K": 2.0}, "doping_at_that_power_factor_per_cm3": {"300 K": null, "600 K": 1e+17, "900 K": 1e+17}, "seebeck_coefficient_at_that_power_factor_microvolt_per_K": {"300 K": null, "600 K": -4, "900 K": -6}, "overlap_of_these_bands_eV": 3.4}, "ground_state": {"method": "r²SCAN+rVV10", "program": "dft", "energy_above_hull_meV_per_atom": 0, "magnetic_order": "none"}, "notes_on_the_results": {"notes": ["The undoped crystal's own electrons and holes change the coefficient by 10 μV/K or more up to 10²¹ per cm³ at 300 K, up to 10²¹ at 600 K and up to 10²¹ at 900 K, and the second set's often at heavier doping and lower temperature too. Those values hang on the overlap, and on giving electrons and holes the same relaxation time. r²SCAN can close a real gap. HSE06 gives these bands no gap.", "The bands have an overlap of 3.40 eV, against an overlap of 3.61 eV without spin–orbit coupling. A narrow gap or an overlap can change much with the method, and these results with it. r²SCAN puts empty f bands too low and filled ones too high, so these results would be unreliable if the narrow f bands of La lay near a band edge, which this calculation doesn't tell.", "The sums count the calculated bands' states within 1.2 eV of the band edges, with BoltzTraP2's limit on the Fermi function's argument (fd._FD_XMAX) set to 60. For the second set, our script finds the mean squared velocity at each energy in bins of 0.005 meV, on up to eight randomly shifted k-meshes. Some of the higher conduction bands in that range were left out, which can make the values at 900 K slightly off.", "BoltzTraP2 interpolated the bands from 2,028 k-points that symmetry leaves distinct, and misses further points in and around the overlap by about 9 meV. The crystal's lattice planes lie up to 13.3 Å apart, so each k-point near a band edge was put on a line of 16 across the zone, at right angles to those planes. As a check, the sums were repeated with lines of half as many, and with a Fourier series that is smoother from one line to the next, and on a coarser mesh of the interpolated bands, each time with other random shifts. That changes the given tables of Seebeck coefficients and conductivities by 2% or less, with a coefficient's size taken as at least 86 μV/K and at most 500. Any that it changes by over 5%, or doesn't give, is null, as is an axis's coefficient wherever its conductivity is. So is any mass or power factor that rests on one, or itself changes by over 10%, or whose best doping isn't settled.", "If the real crystal has a gap, even HSE06 may leave it too narrow or closed, since the structure was relaxed without one, which can move the bonds that set it.", "The undoped values hang on the overlap, and the coefficient above all on the assumption that electrons and holes have the same relaxation time.", "The values without an axis are for grains of all orientations side by side. It can conduct under 5% as well along b as it does at best, so the coefficient there is of little use, and a few carriers of the other sign can set it.", "The highest power factor is sought among the dopings of 10¹⁷ to 10²¹ per cm³ that give the coefficient the carriers' own sign, and leave the Fermi level within 0.5 eV of the overlap. At 600 and 900 K it is still rising at one of those limits. At 600 and 900 K its coefficient is under 100 μV/K in size, so the carriers' own conduction of heat would leave a poor thermoelectric."]}, "run_times": {"this_property": ["r²SCAN single point, 2 runs (8 atoms): 8 s (48 k-points) and 23 s (336 k-points) on 4 vCPUs (AMD EPYC).", "r²SCAN single point with band energies (8 atoms, 243 k-points, bands at 182 k-points): 12 s on 16 vCPUs (AMD EPYC).", "r²SCAN+SOC single point with band energies, 10 runs (8 atoms, 196 k-points): from 31 s (bands at 37 k-points) to 10 min (bands at 218 k-points) on 16 vCPUs, summing to 32 min.", "BoltzTraP2, band interpolation and Boltzmann transport, 4 runs (8 atoms, 20 bands): from 75 s to 2.4 min (both of those: 2,028 irreducible k-points) on 4 vCPUs, summing to 6.9 min.", "Together these used 9.0 vCPU-hours."]}}